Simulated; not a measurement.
{"formula": "CsRbIn2Br8", "space_group": "I-4", "property": "refractive index and optical absorption", "method": {"name": "r²SCAN+rVV10 by independent particles, moved to HSE06's gap, without excitons, local fields, phonons or spin–orbit coupling", "program": "dft", "known_error": "In our tests on 54 crystals with direct gaps over 1.2 eV, it missed the refractive index measured below the gap by 3% on average, while Abbe numbers were about a quarter too high, and absorption near the edge was often only half the measured."}, "notes": ["The onsets rest on HSE06's gap, which is too narrow in such halides, and leave out excitons, which lower a real edge and so take back part of that error. In our tests on five, that gap lay from 1.5 eV under the measured edge of absorption to 0.3 above it.", "The remaining notes are on the crystal's structure and ground state.", "The gap of a halide in r²SCAN+rVV10 is typically 25 to 35% too narrow, by our tests."], "caution": "Some of these results are doubtful; see the notes after them.", "structure": {"cell": {"a": 7.43, "c": 16.651}, "sites": [["Cs", "2a", 0, 0, 0], ["Rb", "2c", 0, 0.5, 0.25], ["In", "2b", 0, 0, 0.5], ["In", "2d", 0, 0.5, 0.75], ["Br", "8g", 0.1468, 0.2379, 0.4136], ["Br", "8g", 0.1583, 0.7366, 0.8328]], "relaxed_in": "r²SCAN+rVV10", "starting_structure": "a calculated one from the Alexandria database"}, "values": {"refractive_index_at_long_wavelengths": 1.76, "electronic_permittivity": 3.08, "refractive_index_at_589_nm": 1.8, "refractive_index_at_589_nm_by_polarisation": {"across c": 1.8, "along c": 1.79}, "birefringence_at_long_wavelengths": 0.01, "birefringence_at_589_nm": 0.012, "abbe_number": 26, "onset_of_direct_absorption_at_1_per_μm_eV": 4.15, "onset_above_band_gap_eV": 0.04, "onset_of_direct_absorption_at_10_per_μm_eV": 4.62, "direct_absorption_at_589_nm_per_μm": 0, "efficiency_of_an_ideal_solar_cell_0.5_μm_thick_by_direct_absorption_percent": 0.0}, "ground_state": {"method": "r²SCAN+rVV10", "program": "dft", "energy_above_hull_meV_per_atom": 37, "magnetic_order": "none"}, "notes_on_the_results": {"notes": ["Every transition is moved up by 0.72 eV, which makes the least direct gap 4.11 eV, as in HSE06. That is also its band gap.", "The transition across r²SCAN+rVV10's least direct gap, at Γ, is allowed: its Kane energy 2|p|²/m is 1.55 eV, as a mean over polarisations (2.3 across c and 0.00 along c). That is summed over the 2 transitions within about 0.03 eV of the lowest.", "Some polarisation reaches 1 per μm at 4.13 eV, and at 4.30 eV all of them do, a spread of 0.17 eV. By axis, it is first reached at 4.13 eV across c and 4.30 eV along c.", "Up to 11 eV, the mean ε₂, smoothed by 0.1 eV, has peaks of 1.7 at 5.6 eV, 2.8 at 6.8 eV, 4.6 at 8.2 eV and 4.1 at 9.1 eV.", "Spin–orbit coupling, which is left out, narrows the band gap by 0.09 eV, and may move the onsets by as much."]}, "run_times": {"this_property": ["HSE06 single point with band energies (12 atoms, 16 k-points, bands at 3 k-points): 15 s on 16 vCPUs (AMD EPYC).", "r²SCAN+rVV10 single point with independent-particle optics (12 atoms, 36 k-points, 18-point k-mesh for the optics, 128 bands, k·p interpolation between the k-points): 81 s on 4 vCPUs (Intel Xeon).", "r²SCAN+rVV10 single point with independent-particle optics (12 atoms, 36 k-points, 1 k-point for the optics, 31 empty bands): 86 s on 4 vCPUs (Intel Xeon).", "Together these used 15 vCPU-minutes."]}}